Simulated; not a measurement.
{"formula": "PtGeSe", "space_group": "Pca2_1", "property": "point defect", "of": {"defect": "Cl on Se's site"}, "method": {"name": "HSE06 supercell at one k-point, with the atoms held where r²SCAN left them after a search in PBEsol, and corrected for its size", "program": "VASP 6.6.1, with our DFT code for the band gap and the permittivities, and pydefect 0.10.1 for the correction", "known_error": "Twenty donors' levels were 0.13 eV from measured ones on average, but the eight deeper than 0.1 eV were 0.3 off and the worst 1.2."}, "notes": ["Charges from +1 to −1 were calculated, in a supercell of 48 atoms whose images lie 10.5 Å apart. There, at one mean-value k-point, away from Γ, VASP relaxed eight defect structures with PBEsol, and then, with r²SCAN, the best at each charge that the defect held. A relaxation stops, often at its first step in the second functional, once it is predicted to gain under 4 meV more in the first or 8 meV in the second, and that gain is counted. One that runs out of steps may have up to 50 meV left. The size correction (after Kumagai and Oba) uses a static permittivity of 23 to 26 by axis.", "Only the nearest neighbours are listed, so longer bonds may be left out.", "A shallow level's depth isn't the hybrid's own, since the model takes its mass and permittivity from the study in r²SCAN."], "caution": "Some of these results are doubtful; see the notes after them.", "values": {"host_band_gap_eV": 0.85, "stable_charges": [1, 0], "further_charges_may_be_stable": true, "transition_levels": [{"charges": "+1/0", "above_valence_band_eV": 0.85, "below_conduction_band_eV": 0.0, "kind": "shallow donor"}]}, "structure": {"cell": {"a": 6.054, "b": 6.111, "c": 6.025}, "sites": [["Pt", "4a", -0.0095, 0.2605, 0], ["Ge", "4a", 0.1177, 0.6253, 0.1212], ["Se", "4a", 0.1166, 0.1368, 0.3886]], "relaxed_in": "r²SCAN", "starting_structure": "a measured one from the Crystallography Open Database"}, "ground_state": {"method": "r²SCAN", "program": "our DFT code", "energy_above_hull_meV_per_atom": 0, "magnetic_order": "none"}, "notes_on_the_results": {"notes": ["VASP then ran HSE06 on two of the defect's structures and on the perfect cell, with the atoms held. Those are the states that were stable in r²SCAN or might become so, and the hybrid hasn't tested any other charge. The valence-band top is the perfect cell's highest level, moved by r²SCAN's step from its k-point to the true top, and the gap of 0.9 eV is HSE06's by our DFT code. These values leave out spin–orbit coupling, which hardly changes the ground state's gap.", "As the Fermi level rises through the gap, the defect's charge goes from +1 to 0. (+1/0) is shallow: no deeper state of its electron was found, and a hydrogen-like model with a calculated band mass of 0.19 free-electron masses binds it by under 0.01 eV. No negative state was found to be stable in the gap.", "Counting from the valence-band top, the study from r²SCAN's energies, in the same gap, has (+1/0) shallow, under 0.01 eV from the conduction-band bottom by a hydrogen-like model.", "At a charge of +1, it has 1 Ge at 2.56 Å and 3 Pt at 2.60 to 2.65 Å, where Se had 1 Ge at 2.47 Å and 3 Pt at 2.58 to 2.60 Å.", "In HSE06 some of the charge is in a band at a charge of 0, so that state is left out.", "This method can miss carriers that trap themselves on low-spin Co in its oxides, so it may miss one on Pt here, and a shallow level may in truth be deep. At a charge of −1 the extra electrons spread widely from each of the search's usual starting structures that settled in PBEsol, whose conduction band lies too low. So four distorted starting structures were relaxed again at a k-point where that band lies 0.17 eV higher. None gave a settled structure with those electrons localised in the gap. A DX centre isn't ruled out.", "These further numbers aren't settled. A state at a charge of 0 isn't counted, since some of the charge is in a band. If it is counted, then by HSE06's own states, at +1 and 0, (+1/0) lies 0.25 eV inside the conduction band. The energy of so spread an electron depends on the cell. At its one k-point, the perfect crystal's lowest empty level lies 0.54 eV above the conduction-band bottom, and the electron gains up to 0.15 eV by exchange with itself.", "The remaining notes are on the crystal's structure and ground state.", "At its size, the gap in r²SCAN is typically 20 to 40% too narrow, by our tests, and can be under half the real one."]}, "run_times": {"this_property": ["Our DFT code, HSE06 single point with band energies (12 atoms, 5×5×5 k-mesh, bands at 6 k-points): 4.4 min on 16 vCPUs (AMD EPYC).", "Our DFT code, HSE06 single point (12 atoms, 5×5×5 k-mesh): 2.8 min on 16 vCPUs (AMD EPYC).", "Our DFT code, r²SCAN single point with band energies (12 atoms, 5×5×5 k-mesh, bands at 4 k-points): 18 s on 4 vCPUs (AMD EPYC).", "Our DFT code, r²SCAN DFPT Γ-point phonons, permittivity and Born charges with their ground state (12 atoms, 96 k-points, 8×8×8 k-mesh for the density and further k-points of its own for the field's response): 3.2 min on 16 vCPUs (AMD EPYC).", "pydefect, finite-size charge corrections, 8 runs: 2 s each on 4 vCPUs, summing to 16 s.", "Its runs, timed or not, include those on the perfect crystal, and the semilocal search for the defect's structures."]}}